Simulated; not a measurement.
{"formula": "CoCu2Al7", "space_group": "P4/mnc", "property": "dilute substitutional solute", "of": {"solute": "W"}, "method": {"name": "r²SCAN supercell, relaxed in a fixed cell and corrected for its strain", "program": "dft", "known_error": "In pure non-magnetic metals, plain r²SCAN missed 22 measured heats of solution by 0.13 eV on average and up to 0.5, 32 changes of volume by 0.6 Å³ and up to 3.8, with transition metals' the worst, and 18 bindings with a vacancy by 0.07 eV and up to 0.2, and all three heats at saturation were 0.3 to 0.7 eV too high; no compound was checked."}, "notes": ["One atom of W took the place of one of Cu or Co or Al in a supercell of 80 atoms that repeats every 8.8 Å, and the atoms were relaxed in the fixed cell. Each of five unlike sites was calculated.", "An element's sites are numbered in the order in which the structure lists them.", "The remaining notes are on the crystal's structure and ground state.", "r²SCAN puts the magnetic metals Cr, Fe and Co too low in energy beside many of their compounds, so one that has been made can seem unstable, most of all where that element is among its competing phases."], "structure": {"cell": {"a": 6.254, "c": 14.605}, "sites": [["Co", "4e", 0, 0, 0.2018], ["Cu", "8h", 0.2282, 0.409, 0], ["Al", "4e", 0, 0, 0.3683], ["Al", "8g", 0.3442, 0.8442, 0.25], ["Al", "16i", 0.0867, 0.7042, 0.0999]], "relaxed_in": "r²SCAN", "starting_structure": "a calculated one from the Materials Project"}, "values": {"replaces": "Cu", "heat_of_solution_from_its_element_eV": 0.79, "chemical_potential_of_the_replaced_atom_for_that_heat_from_its_element_eV": -0.51, "heat_of_solution_at_saturation_eV": 1.52, "change_of_volume_Å3_per_solute_atom": 9.6}, "ground_state": {"method": "r²SCAN", "program": "dft", "energy_above_hull_meV_per_atom": 10, "magnetic_order": "none"}, "notes_on_the_results": {"notes": ["Its heat of solution on Cu is 0.79 eV, counted from bcc W (space group Im-3m). That is for the growth of the host that favours the solute most, with a chemical potential, counted from the element at 0 K, of −0.51 eV for Cu, in equilibrium with solid CoAl₃ (structure by analogy), solid CuAl₂ from the Materials Project and solid Co₂Al₉ from the Materials Project. The heat would be 0.95 eV on Co, 1.26 eV on Al1, 1.57 eV on Al2 and 1.76 eV on Al3, in the growth that favours each. So those differences needn't be site preferences. The W prefers the site of Cu to that of Co by 0.15 eV where the host is grown poorest in Cu or Co, and the site of Cu to that of Co by 0.17 eV where it is poorest in Al. At saturation the heat on Cu is 1.52 eV, with chemical potentials, counted from the elements at 0 K, of −0.71 eV for W and −0.48 eV for Cu, in equilibrium with solid CoAl₃ (structure by analogy), solid CuAl₂ from the Materials Project, solid Co₂Al₅ from the Materials Project and solid WAl₅ from the Materials Project. That heat depends on how stable solid CoAl₃ really is, for which only a predicted structure was used. The higher the heat at saturation, the less dissolves.", "With the W on Cu, relaxing moves the nearest atoms: 8 Al by between 0.02 Å inwards and 0.09 Å outwards; 2 Cu by 0.05 to 0.20 Å outwards. The W ends 0.13 Å off the site, and as nearest neighbours has 8 Al at 2.51 to 2.65 Å and 3 Cu at 2.62 to 2.97 Å. By the cell's stress and the host's bulk modulus, each atom of W would swell the crystal by 9.6 Å³, or 67% of a mean atom's volume. For the fixed cell's strain, 0.02 eV has been taken off its energy there. For a large misfit, larger cells changed the heats by up to 0.2 eV in our three tests, and may change them by more. The W has next to no moment.", "On Co the W would change the volume by +16.1 Å³, and has 9 Al at 2.50 to 2.56 Å. On Al1 it would change the volume by +1.9 Å³, and has 1 Co at 2.48 Å, 8 Al at 2.73 to 2.78 Å and 4 Cu at 2.78 Å. On Al2 it would change the volume by −1.4 Å³, and has 2 Co at 2.52 Å and 7 Al at 2.75 to 2.85 Å. On Al3 it would change the volume by +2.5 Å³, and has 1 Co at 2.51 Å, 3 Cu at 2.62 to 2.67 Å and 8 Al at 2.63 to 2.86 Å.", "No site between the atoms was calculated. Each cell was relaxed again after the W had been pushed 0.3 Å off its place, so that no symmetry could hold it. That gained no more than 0.02 eV. A lower form may still have been missed. Zero-point motion and the entropy of vibrations are left out."]}, "run_times": {"this_property": ["Choice of a supercell: 3 s on 16 vCPUs (AMD EPYC).", "r²SCAN single point, 13 runs: from 25 s (40 atoms, 256 k-points) to 4.2 min (80 atoms, 128 k-points) on 16 vCPUs, summing to 21 min.", "r²SCAN relaxation in a fixed cell, 15 runs (80 atoms, 18 k-points): from 34 s (5 steps) to 1.8 min (6 steps) on 16 vCPUs, summing to 17 min.", "Together these used 10 vCPU-hours.", "Its runs, timed or not, include those on the perfect crystal, but not any shared ones behind its elements' energies and its competing phases."]}}